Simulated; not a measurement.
{"formula": "SrYAgCl6", "space_group": "P-31c", "property": "orbital make-up of the electronic states", "method": {"name": "r²SCAN+rVV10, with Löwdin's projections of the states", "program": "our DFT code", "known_error": "In our tests on 61 crystals, our DFT code and VASP agreed within 0.05 eV on a centre and 1 point on a share nine times in ten, but another choice of orbitals often changes a share by 10 to 60% of itself, and typically moves a centre by 0.1 eV, or by 0.3 for an early metal's d and 0.7 for a metal's p."}, "notes": ["Our DFT code projects the states on free atoms' orbitals, made orthogonal by Löwdin's method, and our own script averages over energy, so counts and shares are approximate.", "A shell's centre is the mean energy of the middle 80% of its filled states, over all its element's atoms, and its marks are the means around their 10% and 90% points. Its count includes its share of the bonds, so a formally empty shell has one too.", "Energies are from the valence-band top, and states are counted down to −12 eV, or −17 for Y 4d and Cl 3p. A shell may have gaps between its marks, so its centre is a mean and needn't be a level. Weight in a distant band can pull a mark far out, and the centre too.", "The shares of the highest filled and the lowest empty state are means over any states that are degenerate with them. Those within 0.3 eV can differ, since a flatter band nearby can outweigh that state.", "The rest of the states lies in shells that aren't named, such as most elements' outer s, or in no orbital, as between the atoms. At the lowest empty state it is so large that the named shells are a poor description. Most metals' empty p shells aren't projected on, so their neighbours' counts and shares take in part of that weight.", "The empty d shell of Sr is projected on for the shares, and not for the counts.", "The d shells of Sr and Y are wide enough to take in part of the neighbours' states, so their weight in the filled states can be too high.", "The remaining notes are on the crystal's structure and ground state.", "r²SCAN+rVV10 puts Cu's and Ag's filled d levels too high, so such a compound's gap is typically 1 to 2 eV too narrow, and can close."], "structure": {"cell": {"a": 6.811, "c": 12.606}, "sites": [["Ag", "2c", "1/3", "2/3", 0.25], ["Sr", "2b", 0, 0, 0], ["Y", "2d", "2/3", "1/3", 0.25], ["Cl", "12i", 0.0112, 0.3559, 0.6291]], "relaxed_in": "r²SCAN+rVV10", "starting_structure": "a calculated one from the Alexandria database"}, "values": {"filled_shells": {"Ag 4d": {"electrons_per_atom": 9.9, "centre_eV": -1.36, "lower_mark_eV": -3.2, "upper_mark_eV": -0.1}, "Y 4d": {"electrons_per_atom": 1.6, "centre_eV": null, "lower_mark_eV": null, "upper_mark_eV": -2.2}, "Cl 3p": {"electrons_per_atom": 5.6, "centre_eV": -2.49, "lower_mark_eV": -3.5, "upper_mark_eV": -1.2}}, "shares_within_0.3_eV_of_the_valence_band_top_percent": {"Ag 4d": 56, "Cl 3p": 40, "Sr 4d": 1, "Y 4d": 1, "the rest": 2}, "shares_within_0.3_eV_of_the_conduction_band_bottom_percent": {"Y 4d": 76, "Cl 3p": 7, "Sr 4d": 4, "the rest": 13}, "shares_of_the_highest_filled_state_percent": {"Ag 4d": 54, "Cl 3p": 44, "Y 4d": 1, "the rest": 1}, "shares_of_the_lowest_empty_state_percent": {"Y 4d": 21, "Cl 3p": 1, "Sr 4d": 1, "the rest": 77}}, "ground_state": {"method": "r²SCAN+rVV10", "program": "our DFT code", "energy_above_hull_meV_per_atom": 35, "magnetic_order": "none"}, "notes_on_the_results": {"notes": ["Part of Y 4d lies far down, among the s bands, which pull its lower mark down to −14.5 eV, and can pull its centre too, which comes out at −4.56 eV, so neither is given as a value."]}, "run_times": {"this_property": ["Our DFT code, r²SCAN+rVV10 single point with density of states, 2 runs (18 atoms, 75 k-points, 500-point k-mesh for the density of states): 35 to 61 s each on 16 vCPUs (Intel Xeon).", "Of these, the runs added for the analysis of the shells (methods run: r²SCAN+rVV10) used 9.3 vCPU-minutes.", "Of these, the runs added for the analysis of the band edges (methods run: r²SCAN+rVV10) used 16 vCPU-minutes.", "A calculation may also rest on runs that weren't added for it."]}}